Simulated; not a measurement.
{"formula": "Mg3Pt3Ga2", "space_group": "P6_3/mcm", "property": "Bader charges", "method": {"name": "r²SCAN, with Bader's analysis of the density", "program": "our DFT code", "known_error": "In our tests on over 100 crystals, our DFT code's and VASP's mean charges of an element differed by 0.01 e in the median, and by about 0.3 e at most, in perchlorates, where our DFT code's match a calculation with all the electrons."}, "notes": ["A Bader charge is not an oxidation state: in a salt it's usually smaller, and in an alloy it also counts how the atoms share the space.", "Our own script averages the atoms' charges, and gives any maximum of the density on a bond between two like atoms of a non-metal or metalloid to those atoms.", "Electrons between the atoms, as in an electride, count as an atom's unless the density has a maximum there.", "The values leave out spin–orbit coupling."], "structure": {"cell": {"a": 7.673, "c": 5.212}, "sites": [["Mg", "6g", 0.2487, 0, 0.25], ["Pt", "6g", 0.6, 0, 0.25], ["Ga", "4d", "1/3", "2/3", 0]], "relaxed_in": "r²SCAN", "starting_structure": "a calculated one from the Alexandria database"}, "values": {"mean_charges_e": {"Mg": 1.57, "Pt": -1.95, "Ga": 0.58}, "mean_basin_volumes_Å3": {"Mg": 6.5, "Pt": 29.5, "Ga": 12.4}}, "ground_state": {"method": "r²SCAN", "program": "our DFT code", "energy_above_hull_meV_per_atom": 115, "magnetic_order": "none"}, "run_times": {"this_property": ["Our DFT code, r²SCAN single point with Bader charges (16 atoms, 490 k-points): 65 s on 4 vCPUs (Intel Xeon)."]}}